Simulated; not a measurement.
{"formula": "Y2Ni3CuSi4", "space_group": "P-4m2", "property": "plasma frequency and Fermi velocity", "method": {"name": "r²SCAN", "program": "The DFT code and BoltzTraP2 26.3.1", "known_error": "In our tests on 28 metals, its plasma frequencies missed the measured ones by 13% in the median and were mostly too high, most of all in the magnets Fe and FeSn, at 1.7 and 2.6 times the measured."}, "notes": ["BoltzTraP2 interpolated the bands from 355 irreducible k-points. The sums over the Fermi surface are at 300 K, without spin–orbit coupling. The plasma frequency is Drude's, unscreened. All electrons are taken to have one mean free path λ, which isn't calculated. Correlations that make electrons heavier are left out."], "structure": {"cell": {"a": 3.951, "c": 9.516}, "sites": [["Y", "2g", 0, 0.5, 0.2517], ["Ni", "1a", 0, 0, 0], ["Ni", "2g", 0, 0.5, 0.6231], ["Cu", "1b", 0.5, 0.5, 0], ["Si", "1c", 0.5, 0.5, 0.5], ["Si", "1d", 0, 0, 0.5], ["Si", "2g", 0, 0.5, 0.8655]], "relaxed_in": "r²SCAN", "starting_structure": "a calculated one from the Alexandria database"}, "values": {"plasma_frequency_eV": 5.2, "rms_fermi_velocity_1e5_m_per_s": 6.57, "resistivity_times_mean_free_path_1e-16_ohm_m2": 12.1, "lowest_plasma_frequency_eV": 4.31, "highest_plasma_frequency_eV": 5.59, "resistivity_times_mean_free_path_along_best_axis_1e-16_ohm_m2": 10.4, "resistivity_times_mean_free_path_along_worst_axis_1e-16_ohm_m2": 18.1}, "ground_state": {"method": "r²SCAN", "program": "dft", "energy_above_hull_meV_per_atom": 3, "magnetic_order": "none"}, "notes_on_the_results": {"notes": ["The plasma frequency is 5.59 eV in the ab plane and 4.31 along c, with a root mean square of 5.20. On their own k-mesh, these sums have 0.36 states per eV and atom at the Fermi level.", "The resistivity times λ is 10.4 × 10⁻¹⁶ Ω m² in the ab plane and 18.1 along c, with a harmonic mean of 12.1."]}, "run_times": {"this_property": ["r²SCAN single point with band energies (10 atoms, 294 k-points, bands at 60 k-points): 20 s on 4 vCPUs (AMD EPYC).", "r²SCAN single point with band energies, 4 runs (10 atoms, 294 k-points): from 14 s (bands at 355 k-points) to 21 s (bands at 320 k-points) on 16 vCPUs (AMD EPYC), summing to 74 s.", "BoltzTraP2, band interpolation and Boltzmann transport, 3 runs (10 atoms, 6 bands): from 4 s (60 irreducible k-points) to 5 s (355 irreducible k-points) on 4 vCPUs (AMD EPYC), summing to 14 s.", "Together these used 22 vCPU-minutes."]}}